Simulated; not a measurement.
{"formula": "C14H32N6", "space_group": "P-1", "property": "electric field gradients and quadrupole couplings", "method": {"name": "r²SCAN+rVV10", "program": "dft", "known_error": "In our tests on 74 crystals, 83 quadrupole couplings of various elements lay typically 10% from the measured ones, and within 25% four times in five, though small ones can be far off."}, "notes": ["The gradients are for atoms at rest. Vzz is the tensor's principal value of largest size. A coupling is the size of eQVzz/h, for the isotope's tabulated quadrupole moment Q (Stone, IAEA, INDC(NDS)-0833, 2021). A site's number counts its element's sites in the structure's order.", "Our tests had no ²H, and no ¹⁴N in a molecule. Where water or a CH₃, NH₃ or NH₄ group turns, a measured coupling is an average, and can be far smaller.", "The remaining notes are on the crystal's structure and ground state.", "In a crystal of molecules, the gap in r²SCAN+rVV10 was typically 35 to 45% narrower than by G₀W₀ in our tests."], "structure": {"cell": {"a": 6.14, "b": 6.347, "c": 10.465, "alpha": 98.66, "beta": 92.85, "gamma": 109.96}, "sites": [["C", "2i", 0.0273, 0.4737, 0.0665], ["C", "2i", 0.0383, 0.8054, 0.3427], ["C", "2i", 0.1775, 0.6599, 0.2898], ["C", "2i", 0.3521, 0.1814, 0.4091], ["C", "2i", 0.4047, 0.0402, 0.8444], ["C", "2i", 0.4364, 0.7105, 0.1192], ["C", "2i", 0.423, 0.7586, 0.6564], ["H", "2i", 0.0246, 0.804, 0.4465], ["H", "2i", 0.0822, 0.3233, 0.0524], ["H", "2i", 0.0958, 0.4829, 0.305], ["H", "2i", 0.1318, 0.5752, 0.8851], ["H", "2i", 0.1403, 0.267, 0.7058], ["H", "2i", 0.1683, 0.0374, 0.2294], ["H", "2i", 0.1767, 0.9093, 0.6806], ["H", "2i", 0.2423, 0.0243, 0.8888], ["H", "2i", 0.2847, 0.6376, 0.5837], ["H", "2i", 0.3523, 0.7289, 0.3421], ["H", "2i", 0.3361, 0.3437, 0.4518], ["H", "2i", 0.3687, 0.0958, 0.4903], ["H", "2i", 0.4307, 0.6612, 0.0141], ["H", "2i", 0.4412, 0.6634, 0.734], ["H", "2i", 0.4875, 0.9395, 0.8918], ["H", "2i", 0.5155, 0.6032, 0.1642], ["N", "2i", 0.1373, 0.0421, 0.3243], ["N", "2i", 0.1994, 0.6685, 0.1514], ["N", "2i", 0.3506, 0.9481, 0.7057]], "relaxed_in": "r²SCAN+rVV10", "starting_structure": "a measured one from the Crystallography Open Database"}, "values": {"sites": {"C1": {"Vzz_1e21_V_per_m2": 1.9, "asymmetry": 0.37}, "C2": {"Vzz_1e21_V_per_m2": 2.13, "asymmetry": 0.21}, "C3": {"Vzz_1e21_V_per_m2": 2.46, "asymmetry": 0.41}, "C4": {"Vzz_1e21_V_per_m2": 2.28, "asymmetry": 0.31}, "C5": {"Vzz_1e21_V_per_m2": 1.86, "asymmetry": 0.34}, "C6": {"Vzz_1e21_V_per_m2": 1.98, "asymmetry": 0.21}, "C7": {"Vzz_1e21_V_per_m2": 1.91, "asymmetry": 0.17}, "H1": {"Vzz_1e21_V_per_m2": 2.69, "asymmetry": 0.05, "isotope": "2H", "quadrupole_coupling_size_MHz": 0.186, "highest_NQR_line_MHz": 0.142}, "H2": {"Vzz_1e21_V_per_m2": 2.54, "asymmetry": 0.04, "isotope": "2H", "quadrupole_coupling_size_MHz": 0.176, "highest_NQR_line_MHz": 0.133}, "H3": {"Vzz_1e21_V_per_m2": 2.57, "asymmetry": 0.06, "isotope": "2H", "quadrupole_coupling_size_MHz": 0.178, "highest_NQR_line_MHz": 0.136}, "H4": {"Vzz_1e21_V_per_m2": 2.71, "asymmetry": 0.06, "isotope": "2H", "quadrupole_coupling_size_MHz": 0.188, "highest_NQR_line_MHz": 0.144}, "H5": {"Vzz_1e21_V_per_m2": 2.7, "asymmetry": 0.06, "isotope": "2H", "quadrupole_coupling_size_MHz": 0.186, "highest_NQR_line_MHz": 0.142}, "H6": {"Vzz_1e21_V_per_m2": 3.54, "asymmetry": 0.16, "isotope": "2H", "quadrupole_coupling_size_MHz": 0.245, "highest_NQR_line_MHz": 0.193}, "H7": {"Vzz_1e21_V_per_m2": 3.1, "asymmetry": 0.22, "isotope": "2H", "quadrupole_coupling_size_MHz": 0.214, "highest_NQR_line_MHz": 0.172}, "H8": {"Vzz_1e21_V_per_m2": 2.63, "asymmetry": 0.06, "isotope": "2H", "quadrupole_coupling_size_MHz": 0.182, "highest_NQR_line_MHz": 0.139}, "H9": {"Vzz_1e21_V_per_m2": 2.69, "asymmetry": 0.06, "isotope": "2H", "quadrupole_coupling_size_MHz": 0.186, "highest_NQR_line_MHz": 0.142}, "H10": {"Vzz_1e21_V_per_m2": 2.64, "asymmetry": 0.07, "isotope": "2H", "quadrupole_coupling_size_MHz": 0.183, "highest_NQR_line_MHz": 0.14}, "H11": {"Vzz_1e21_V_per_m2": 2.68, "asymmetry": 0.06, "isotope": "2H", "quadrupole_coupling_size_MHz": 0.185, "highest_NQR_line_MHz": 0.141}, "H12": {"Vzz_1e21_V_per_m2": 2.6, "asymmetry": 0.08, "isotope": "2H", "quadrupole_coupling_size_MHz": 0.18, "highest_NQR_line_MHz": 0.139}, "H13": {"Vzz_1e21_V_per_m2": 2.73, "asymmetry": 0.06, "isotope": "2H", "quadrupole_coupling_size_MHz": 0.188, "highest_NQR_line_MHz": 0.144}, "H14": {"Vzz_1e21_V_per_m2": 2.57, "asymmetry": 0.05, "isotope": "2H", "quadrupole_coupling_size_MHz": 0.178, "highest_NQR_line_MHz": 0.136}, "H15": {"Vzz_1e21_V_per_m2": 2.67, "asymmetry": 0.07, "isotope": "2H", "quadrupole_coupling_size_MHz": 0.184, "highest_NQR_line_MHz": 0.141}, "H16": {"Vzz_1e21_V_per_m2": 2.57, "asymmetry": 0.05, "isotope": "2H", "quadrupole_coupling_size_MHz": 0.178, "highest_NQR_line_MHz": 0.136}, "N1": {"Vzz_1e21_V_per_m2": -10.5, "asymmetry": 0.17, "Vzz_axis": "at 68° to the line to its nearest atom, an H", "isotope": "14N", "quadrupole_coupling_size_MHz": 5.2, "highest_NQR_line_MHz": 4.13}, "N2": {"Vzz_1e21_V_per_m2": -11.7, "asymmetry": 0.03, "Vzz_axis": "at 74° to its shortest bond (to C)", "isotope": "14N", "quadrupole_coupling_size_MHz": 5.77, "highest_NQR_line_MHz": 4.37}, "N3": {"Vzz_1e21_V_per_m2": -11.0, "asymmetry": 0.32, "Vzz_axis": "at 69° to the line to its nearest atom, an H", "isotope": "14N", "quadrupole_coupling_size_MHz": 5.41, "highest_NQR_line_MHz": 4.5}}}, "ground_state": {"method": "r²SCAN+rVV10", "program": "dft", "energy_above_hull_meV_per_atom": 149, "magnetic_order": "none"}, "notes_on_the_results": {"notes": ["By Löwdin's projections, N1's p orbital along the axis of Vzz holds 1.72 electrons, and the two across it 1.19 each on average; N2's p orbital along the axis of Vzz holds 1.70 electrons, and the two across it 1.13 each on average; N3's p orbital along the axis of Vzz holds 1.75 electrons, and the two across it 1.19 each on average. These counts move charge from anions to cations, so they compare only between sites with like neighbours, and to about 0.03 electron. In our tests such counts followed large changes of a gradient, but not always those of about 10%.", "The remaining notes are on the crystal's structure and ground state.", "Its volume ends 6% smaller than in the measured structure from which it began. The calculation leaves out thermal and zero-point expansion."]}, "run_times": {"this_property": ["r²SCAN+rVV10 single point with electric field gradients (52 atoms, 120 k-points): 14 s on 16 vCPUs (AMD EPYC).", "r²SCAN+rVV10 single point (52 atoms, 120 k-points): 20 s on 16 vCPUs (AMD EPYC).", "Together these used 9.1 vCPU-minutes."]}}